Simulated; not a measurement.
{"reaction": "[MoOF₃(OH)(H₂O)]⁻ + H⁺ + e⁻ ⇌ [MoF₃(OH)₂(H₂O)]⁻", "what": "Reduction of Mo(V) with 3 × fluoride, at a net charge of −1, to Mo(IV), with a proton for each electron", "ligand": {"name": "fluoride", "as_a_neutral_molecule": "HF", "SMILES_without_its_movable_protons,_and_with_its_donors_numbered": "[F-:1]"}, "about": "An equilibrium in water at 25 °C and infinite dilution, of the sort that decides what wet etches, cleans and polishes dissolve and keep in solution. A complex here has one central atom, and is given in its lowest form found, with whatever number of bound waters that has. Ions and ligands are crossed to fill series, so many of these species would really precipitate, polymerise or react further, or form too slowly to be seen, and none of that is considered.", "series": ["Reduction of M(V) with 3 × fluoride, at a net charge of −1, to M(IV), with a proton for each electron", "Reduction of Mo(V) with 3 × L, at a net charge of −1, to Mo(IV), with a proton for each electron", "Reduction of Mo(V) with n × fluoride, at a net charge of −1, to Mo(IV), with a proton for each electron", "Reduction of Mo(V) with 3 × fluoride, at a net charge of q, to Mo(IV), with a proton for each electron"], "method": {"solvent": "There are two models of the water, both inside a continuum. The fuller one gives each solute 12 explicit outer waters, beyond any that are bound to its centre. The other has no outer waters. The continuum has no hydrogen bonds, and hydrates small or highly charged ions too weakly, so without outer waters a reaction that neutralises charge is often too favourable by many powers of ten.", "structures": "The learned potential OrbMol-v2, with a cheap continuum and corrections from DFT, searched the number of bound waters, the donors, the protons' places, the shape and the conformation. The lowest forms were then relaxed in B3LYP-D4 by PySCF, in C-PCM water with SMD's radii, with def2-SVP on H to F, def2-TZVP on heavier atoms (less the main groups' f functions), and diffuse functions on N, chalcogens and halogens. They were ranked by their free energy in ωB97M-V, the main method, less 8 kJ/mol for each bound water, which is our estimate of its gain from outer waters. The lowest was given outer waters, as were any close second and any likely form with one or two more bound waters, which may last only among outer ones. The lowest of those was then taken, by that method and the potential's vibrations, or by DFT's own where those were in doubt. It's used in every method. The model with no outer waters uses the form from which that cluster was begun, which needn't be its own lowest. Except under its clusters, a species is described below as it is with no outer waters.", "outer_waters": "The learned potential searched about 250 arrangements of the outer waters on that form, and B3LYP-D4 relaxed the whole of the likeliest cluster in which the solute keeps its protons and ligands. Its vibrations are from one-sided differences of DFT's forces, less the potential's estimate of their anharmonic error. A solute X has the chemical potential of X(H₂O)₁₂, less that of (H₂O)₁₂ at a twelfth of the liquid's concentration. One minimum so stands for the liquid's many arrangements. Bound waters may come off as it relaxes, which leaves more than 12 outer ones, and those further ones are subtracted at water's own chemical potential. The solute's conformation isn't searched again among the waters, so it may keep an inner hydrogen bond that they would really open. A free ligand, or an ion with only water's ligands, usually has the mean of two or three independent searches. Any CCSD(T) value with outer waters is ωB97M-V's, plus what CCSD(T) changes in the reaction without them, in which each proton is for this counted as H₃O⁺ less H₂O. There is none if a species has another form among the waters.", "free_energies": "All methods share the terms for nuclear motion: a rigid rotor with B3LYP-D4's unscaled harmonic vibrations, from differences of its forces, with Grimme's free-rotor entropy for modes under about 100 cm⁻¹. Small imaginary wavenumbers, which waters' nearly free turns often give, count as real. The terms include the spin's multiplicity and the symmetry number, which for a complex and its clusters is that of its donors on the nearest ideal polyhedron, halved if it's chiral and its ligand isn't. A linear complex has the whole molecule's, if that is larger. Other forms, conformers and orbital degeneracy aren't counted. Solutes are at 1 mol/L, and water is the pure liquid.", "stand_ins": "So it searched again, with a closed-shell element standing in for the centre, for the forms and outer waters of [MoOF₃(OH)(H₂O)]⁻, and for the forms and outer waters of [MoF₃(OH)₂(H₂O)]⁻. DFT relaxed both results with the real element, and the second was taken if it was clearly lower or a new form.", "energies": "Final energies are single points by PySCF, in the def2-TZVPD basis with density fitting, in SMD's continuum of water at 25 °C, with SMD18's radii for Br and I and at least 2 Å for each metal. Elements past Kr have def2's scalar-relativistic core potentials, and there is no other relativity, no spin–orbit coupling and no counterpoise correction. The second continuum is C-PCM, with 1.2 times the van der Waals radii (1.32 Å for H, and at least 2.4 Å for metals) and no surface tensions. The values in a vacuum are on the same structures. There most ions with two or more negative charges don't bind their last electrons, which only the basis holds in. Open shells are unrestricted. Several fillings of the centre's open shell were tried where its levels lie close.", "water": "With outer waters, a water molecule's chemical potential is the step from (H₂O)₁₂ to (H₂O)₁₃, by the means of about 16 searches of each. Without them, it's that of one molecule in the continuum, at 55.34 mol/L.", "electrons": "The electron is at the standard hydrogen electrode, with H₂ gas at 1 bar calculated in the same method.", "properties": "Charges, spins and Wiberg's bond orders are of ωB97M-V's orbitals in SMD, in intrinsic atomic orbitals that are built on the free atoms' Hartree–Fock orbitals. The frontier levels are that calculation's too, where the lowest empty one is often a diffuse state, and the dipole is about the centre of mass.", "tests": "Of 464 species that were searched again with twice the starts, 13 came out over 14 kJ/mol lower with outer waters, which is 2.5 powers of ten in a constant, and 13 as much higher. The largest fall was 25 kJ/mol. Of 925 searches of outer waters on ions that had several, 1 ended over 25 kJ/mol above their middle one, or the lower of two. Such a stray is left out, but wouldn't be noticed in a complex with a ligand, which nearly always has only one. In 189 reactions with no outer waters, ωB97M-V/def2-QZVPPD was 2.9 kJ/mol from the main method on average (4.2% of their free energies' mean size). In 189 reactions with no outer waters, ωB97M-V by Psi4 was 0.9 kJ/mol from the main method on average (1.3% of their free energies' mean size).", "runs": "The runs below include those on rival forms, whose warnings needn't apply to the forms that are used."}, "results": [{"model": "with 12 outer waters", "equation": "[MoOF₃(OH)(H₂O)]⁻ + H⁺ + e⁻ ⇌ [MoF₃(OH)₂(H₂O)]⁻", "known_error": "Against 76 potentials that were measured, or follow from measured constants, ωB97M-V's values with 12 outer waters were 0.20 V off on average (34% of their mean size), with a mean error of +0.12. The other methods' average misses were: PBE0-D3(BJ) 0.19, r²SCAN-D4 0.31, CCSD(T) 0.08 (on 12). Between like-charged cases that differ only in the ion or the ligand, the 104 changes were off by 35% of their measured mean size, and 96% of the 83 of 0.2 V or more had the right sign. Within one oxidation state, the 46 changes were off by 14% of their measured mean size, and 100% of the 35 of 0.2 V or more had the right sign. The check of ωB97M-V, whose marks were 0.3 V, 50% and 85%, was passed. For the 6 with this case's charges, the mean error was +0.17, with a standard deviation of 0.39. Too few have this ion or this ligand to give an error for those.", "scatter": "Independent searches of one solute's outer waters scatter by about 6 kJ/mol, which here is a standard deviation of about 0.08 in the value.", "standard potential against the hydrogen electrode, in V": {"ωB97M-V": -0.21, "PBE0-D3(BJ)": -0.26, "r²SCAN-D4": -0.55}, "agreement": "The 3 methods agree in sign, and span 0.34, or 162% of ωB97M-V's value. They share the structures and the model of the water, whose errors aren't in that spread."}, {"model": "with no outer waters", "equation": "[MoOF₃(OH)(H₂O)]⁻ + H⁺ + e⁻ ⇌ [MoF₃(OH)₂(H₂O)]⁻", "known_error": "Against 76 potentials that were measured, or follow from measured constants, ωB97M-V's values with no outer waters were 0.47 V off on average (83% of their mean size), with a mean error of +0.43. The other methods' average misses were: PBE0-D3(BJ) 0.36, r²SCAN-D4 0.27, LC-ωPBE-D3(BJ) 0.44, CCSD(T) 0.29 (on 12). Between like-charged cases that differ only in the ion or the ligand, the 104 changes were off by 29% of their measured mean size, and 99% of the 83 of 0.2 V or more had the right sign. Within one oxidation state, the 46 changes were off by 18% of their measured mean size, and 100% of the 35 of 0.2 V or more had the right sign. The check of ωB97M-V, whose marks were 0.3 V, 50% and 85%, was missed. For the 6 with this case's charges, the mean error was +0.29, with a standard deviation of 0.45. Too few have this ion or this ligand to give an error for those.", "standard potential against the hydrogen electrode, in V": {"ωB97M-V": -0.34, "PBE0-D3(BJ)": -0.44, "r²SCAN-D4": -0.71, "LC-ωPBE-D3(BJ)": -0.29}, "agreement": "The 4 methods agree in sign, and span 0.42, or 124% of ωB97M-V's value. They share the structures and the model of the water, whose errors aren't in that spread.", "in_another_continuum": {"ωB97M-V in C-PCM": -0.36}}], "change_per_unit_of_pH_V": -0.059, "free_energy's_parts_kJ_per_mol, with H₂ as the reductant": {"ωB97M-V energy in a vacuum": 32.1, "ωB97M-V SMD solvation": -25.3, "B3LYP-D4 nuclear motion, with spin and symmetry": 26.4, "total with no outer waters": 33.2, "ωB97M-V change to the model with outer waters": -12.7, "total with 12 outer waters": 20.6}, "species": [{"species": "[MoOF₃(OH)(H₂O)]⁻", "spin": "doublet", "spins_tried": ["doublet"], "ωB97M-V_⟨S²⟩": 0.755, "coordination_number": 6, "shape": "distorted octahedral", "opposite_each_other": ["F and F", "F and OH", "H₂O and O"], "bonds_to_the_centre": [{"donor": "F", "B3LYP-D4_lengths_Å": [1.957, 1.96, 1.975], "ωB97M-V_bond_orders": [0.54, 0.53, 0.5]}, {"donor": "O", "B3LYP-D4_lengths_Å": [1.684], "ωB97M-V_bond_orders": [1.87]}, {"donor": "OH", "B3LYP-D4_lengths_Å": [1.955], "ωB97M-V_bond_orders": [0.7]}, {"donor": "H₂O", "B3LYP-D4_lengths_Å": [2.465], "ωB97M-V_bond_orders": [0.14]}], "ωB97M-V_charges_e": {"Mo": 1.9, "F, on average": -0.63, "H₂O": 0.09, "O": -0.59, "OH": -0.5}, "ωB97M-V_spin_on_the_centre": 0.94, "most_positive_proton": {"on": "O", "ωB97M-V_charge_e": 0.424, "B3LYP-D4_bond_length_Å": 0.971}, "ωB97M-V_levels_eV": {"highest filled": -8.449, "lowest empty": 0.639}, "ωB97M-V_dipole_D": 6.57, "ωB97M-V_SMD_solvation_energy_kJ_per_mol": -284.4, "B3LYP-D4_zero_point_energy_kJ_per_mol": 120.9, "symmetry_number": 1, "searched": {"relaxations by the learned potential": 352, "constitutions ranked by DFT": 12, "forms that DFT began to relax": 18}, "other_forms": [{"form": "[MoOF₃(OH)]⁻", "spin": "doublet", "shape": "trigonal bipyramidal", "donors": {"F": 3, "O": 1, "OH": 1}, "free_energy_above_it_with_no_outer_waters_kJ_per_mol": {"ωB97M-V": -3.3, "PBE0-D3(BJ)": -10.0, "r²SCAN-D4": -3.4, "LC-ωPBE-D3(BJ)": -7.4}}], "B3LYP-D4_harmonic_wavenumbers_cm⁻¹": "95 131 135 152 175 212 214 227 241 268 274 370 393 486 510 525 528 589 784 983 1567 3756 3760 3837", "B3LYP-D4_atoms_Å": "Mo 0.000 0.000 0.000; F -0.466 1.917 -0.095; F 1.786 0.545 0.594; F -1.478 -0.336 -1.239; O 0.959 0.838 -2.110; O -0.694 -0.459 1.464; O 0.812 -1.628 -0.714; H 1.196 1.779 -2.079; H 1.740 -1.751 -0.451; H 1.768 0.380 -2.388", "its_clusters_with_outer_waters": [{"hydrogen_bonds_given_to_the_outer_waters": 2, "hydrogen_bonds_taken_from_them": 5, "ωB97M-V_charge_on_them_e": -0.15, "B3LYP-D4_bonds_to_the_centre_Å": {"F": [1.968, 1.97, 1.994], "O": [1.678], "OH": [1.953], "H₂O": [2.388]}, "ωB97M-V_chemical_potential_less_that_with_no_outer_waters_kJ_per_mol": 3.0}], "the_first_cluster's_B3LYP-D4_atoms_Å": "Mo 0.000 0.000 0.000; F -0.694 1.745 0.671; F 1.826 0.708 0.213; F -1.770 -0.317 -0.799; O 0.190 1.487 -1.860; O -0.144 -0.910 1.403; O 0.696 -1.281 -1.300; H -0.622 1.751 -2.360; H 1.671 -1.458 -1.334; H 0.826 1.189 -2.527; O -0.335 -3.774 -1.790; H -0.061 -2.853 -1.565; H -1.108 -3.671 -2.391; O 0.369 -0.958 -3.961; H 0.460 -1.115 -2.983; H 0.493 -1.831 -4.364; O 3.274 -2.020 -1.850; H 2.937 -2.852 -2.259; H 3.332 -1.380 -2.596; O -4.733 1.099 0.133; H -5.523 1.593 0.396; H -4.075 1.790 -0.143; O 2.098 -4.325 -2.915; H 2.034 -4.274 -3.881; H 1.172 -4.185 -2.588; O -3.532 -0.246 2.238; H -3.992 0.240 1.513; H -4.134 -0.183 2.994; O -2.112 2.121 -3.188; H -2.069 2.642 -4.004; H -2.339 1.198 -3.455; O -2.821 2.897 -0.592; H -2.044 2.537 -0.112; H -2.633 2.698 -1.534; O 3.358 1.796 -1.778; H 2.802 1.441 -1.051; H 2.989 2.673 -1.961; O -2.582 -3.414 -3.426; H -2.593 -2.431 -3.504; H -2.457 -3.733 -4.332; O -2.331 -0.622 -3.434; H -1.405 -0.711 -3.764; H -2.213 -0.579 -2.460; O 3.092 -0.040 -3.838; H 3.126 0.675 -3.160; H 2.140 -0.231 -3.970"}, {"species": "[MoF₃(OH)₂(H₂O)]⁻", "spin": "triplet", "spins_tried": ["triplet", "singlet"], "ωB97M-V_⟨S²⟩": 2.008, "coordination_number": 6, "shape": "distorted octahedral", "opposite_each_other": ["F and F", "F and OH", "H₂O and OH"], "bonds_to_the_centre": [{"donor": "F", "B3LYP-D4_lengths_Å": [1.975, 2.018, 2.02], "ωB97M-V_bond_orders": [0.53, 0.47, 0.46]}, {"donor": "OH", "B3LYP-D4_lengths_Å": [1.915, 1.937], "ωB97M-V_bond_orders": [0.86, 0.79]}, {"donor": "H₂O", "B3LYP-D4_lengths_Å": [2.304], "ωB97M-V_bond_orders": [0.22]}], "ωB97M-V_charges_e": {"Mo": 1.79, "F, on average": -0.68, "H₂O": 0.14, "OH, on average": -0.45}, "ωB97M-V_spin_on_the_centre": 1.83, "most_positive_proton": {"on": "O", "ωB97M-V_charge_e": 0.433, "B3LYP-D4_bond_length_Å": 0.971}, "ωB97M-V_levels_eV": {"highest filled": -7.915, "lowest empty": 0.496}, "ωB97M-V_dipole_D": 5.6, "ωB97M-V_SMD_solvation_energy_kJ_per_mol": -309.6, "B3LYP-D4_zero_point_energy_kJ_per_mol": 147.6, "symmetry_number": 1, "searched": {"relaxations by the learned potential": 704, "constitutions ranked by DFT": 27, "forms that DFT began to relax": 38}, "other_forms": [{"form": "[MoF₃(OH)₂]⁻", "spin": "triplet", "shape": "trigonal bipyramidal", "donors": {"F": 3, "OH": 2}, "free_energy_above_it_with_no_outer_waters_kJ_per_mol": {"ωB97M-V": 5.9, "PBE0-D3(BJ)": -1.4, "r²SCAN-D4": 5.7, "LC-ωPBE-D3(BJ)": 1.9}}, {"form": "[MoOF₃(H₂O)₂]⁻", "spin": "singlet", "shape": "octahedral", "donors": {"F": 3, "H₂O": 2, "O": 1}, "free_energy_above_it_with_no_outer_waters_kJ_per_mol": {"ωB97M-V": 42.7, "PBE0-D3(BJ)": 64.4, "r²SCAN-D4": 77.1, "LC-ωPBE-D3(BJ)": 64.0}}], "B3LYP-D4_harmonic_wavenumbers_cm⁻¹": "98 121 144 152 158 176 200 211 221 223 284 401 433 449 467 472 504 583 598 640 754 787 1566 3729 3741 3743 3822", "B3LYP-D4_atoms_Å": "Mo 0.000 0.000 0.000; F 1.096 0.594 1.589; F 1.455 0.601 -1.192; F -1.110 -0.575 -1.585; O -0.486 2.199 -0.488; O 0.519 -1.823 0.272; O -1.606 0.223 1.060; H -0.092 2.504 -1.322; H -1.432 2.413 -0.545; H 1.133 -1.963 1.013; H -1.445 0.516 1.973", "its_clusters_with_outer_waters": [{"hydrogen_bonds_given_to_the_outer_waters": 4, "hydrogen_bonds_taken_from_them": 6, "ωB97M-V_charge_on_them_e": -0.07, "B3LYP-D4_bonds_to_the_centre_Å": {"F": [1.971, 2.044, 2.049], "OH": [1.901, 1.944], "H₂O": [2.255]}, "ωB97M-V_chemical_potential_less_that_with_no_outer_waters_kJ_per_mol": -9.7}], "the_first_cluster's_B3LYP-D4_atoms_Å": "Mo 0.000 0.000 0.000; F 1.468 0.664 1.258; F 1.375 -0.046 -1.412; F -1.385 -0.622 -1.377; O -0.103 2.130 -0.734; O 0.175 -1.799 0.589; O -1.440 0.601 1.159; H 0.706 2.454 -1.225; H -0.890 2.364 -1.302; H 0.615 -1.952 1.463; H -1.209 1.074 1.991; O -0.908 2.141 3.445; H -0.641 2.870 2.832; H -1.716 2.446 3.884; O 1.139 -2.214 3.157; H 0.453 -2.715 3.624; H 1.110 -1.308 3.551; O -4.114 0.830 1.056; H -4.317 1.731 1.348; H -3.123 0.753 1.123; O 2.151 3.030 -1.851; H 2.699 2.843 -1.042; H 2.139 3.996 -1.933; O 1.292 0.449 3.894; H 0.476 0.979 4.002; H 1.480 0.568 2.935; O -3.758 0.593 -1.645; H -4.047 0.713 -0.707; H -2.933 0.060 -1.563; O -1.020 0.528 -3.874; H -1.346 1.411 -3.624; H -1.085 0.029 -3.035; O -5.572 -0.505 -3.397; H -5.311 -0.168 -4.267; H -4.917 -0.113 -2.771; O 2.531 4.499 2.030; H 2.735 5.364 1.642; H 1.578 4.344 1.821; O 3.405 2.378 0.465; H 2.748 1.704 0.748; H 3.196 3.158 1.032; O -0.085 3.846 1.458; H -0.120 3.252 0.669; H -0.666 4.592 1.246; O -2.185 2.695 -2.314; H -2.595 3.571 -2.257; H -2.888 2.038 -2.070"}], "run_times": ["a search by a learned potential (OrbMol-v2, with a cheap continuum), with single points and forces by B3LYP-D4 in C-PCM water in PySCF, 3 runs (10 to 11 atoms): 142 to 211 s each on 8 vCPUs (AMD EPYC).", "relaxation of the likeliest forms by B3LYP-D4 in C-PCM water, in PySCF, 6 runs (10 to 11 atoms): 262 to 705 s each on 8 vCPUs (AMD EPYC, Intel Xeon).", "a search by a learned potential (OrbMol-v2, with a cheap continuum and a closed-shell stand-in for the centre), with single points and forces by B3LYP-D4 in C-PCM water in PySCF, 3 runs (10 to 11 atoms): 149 to 211 s each on 8 vCPUs (AMD EPYC, Intel Xeon).", "a search by a learned potential (OrbMol-v2, with a cheap continuum), with single points by B3LYP-D4 in C-PCM water in PySCF (3 atoms): 18 s on 8 vCPUs (AMD EPYC).", "relaxation of the likeliest forms by B3LYP-D4 in C-PCM water, in PySCF (3 atoms): 17 s on 4 vCPUs (AMD EPYC).", "vibrations by B3LYP-D4 in C-PCM water, in PySCF, 5 runs (2 to 11 atoms): 5 to 382 s each on 4 vCPUs (AMD EPYC, Intel Xeon).", "def2-TZVPD single points in PySCF, in four functionals in SMD water, and in ωB97M-V also in C-PCM and a vacuum, 18 runs (2 to 11 atoms): 5 to 329 s each on 4 vCPUs (AMD EPYC, Intel Xeon).", "vibrations by B3LYP-D4 in C-PCM water, in PySCF, 2 runs (10 to 11 atoms): 111 to 124 s each on 16 vCPUs (AMD EPYC).", "a search of outer waters by a learned potential (OrbMol-v2, with a cheap continuum), 3 runs (43 to 47 atoms): 712 to 854 s each on 32 vCPUs (AMD EPYC).", "relaxation with outer waters by B3LYP-D4 in C-PCM water, in PySCF, 6 runs (43 to 47 atoms): 945 to 1,546 s each on 16 vCPUs (AMD EPYC, Intel Xeon).", "a search of outer waters by a learned potential (OrbMol-v2, with a cheap continuum), with a closed-shell stand-in for the centre, 3 runs (43 to 47 atoms): 617 to 1,522 s each on 32 vCPUs (AMD EPYC, Intel Xeon).", "def2-TZVPD single points in PySCF, in three functionals in SMD water, 3 runs (43 to 47 atoms): 808 to 1,418 s each on 16 vCPUs (AMD EPYC).", "vibrations with outer waters by B3LYP-D4 in C-PCM water, in PySCF, 4 runs (46 to 47 atoms): 1,492 to 2,251 s each on 32 vCPUs (AMD EPYC, Intel Xeon).", "relaxation by B3LYP-D4 in C-PCM water, in PySCF (2 atoms): 17 s on 4 vCPUs (AMD EPYC)."]}